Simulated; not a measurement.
{"formula": "Na5Dy4Si4O16F", "space_group": "I-4", "property": "band gap under pressure", "method": {"name": "r²SCAN, from cells of slightly less and more volume with the shape and atoms relaxed, at 0 K", "program": "our DFT code", "known_error": "In our tests of r²SCAN on nine mostly stiff crystals without moments, the gap's dE/d ln V was on average 1.0 eV from the measured one and its dE/dP 7 meV per GPa, though a soft crystal's error per GPa can be many times that; none of those tests used our PAW files with 4f in the core."}, "notes": ["With 4f held in the core, the band edges are those of the other electrons, and the real crystal may have a 4f level between them.", "The remaining notes are on the crystal's structure and ground state.", "Dy is calculated as trivalent, with its 4f electrons held in the core, so their moment and levels are left out. Its PAW file is pslibrary's, regenerated with an added f projector that was set by agreement with VASP.", "The gap in r²SCAN is usually too narrow, but the 4f levels that are left out, above all Pr's and Tb's, can really lie inside a wide gap, and make the real one narrower still."], "structure": {"cell": {"a": 11.538, "c": 5.396}, "sites": [["Na", "2a", 0, 0, 0], ["Na", "8g", 0.0891, 0.3946, 0.4897], ["Dy", "8g", 0.1155, 0.8179, 0.4759], ["Si", "8g", 0.1039, 0.247, 0.9888], ["O", "8g", 0.0336, 0.2071, 0.7414], ["O", "8g", 0.0488, 0.1853, 0.2322], ["O", "8g", 0.1097, 0.3873, 0.0179], ["O", "8g", 0.2034, 0.7636, 0.0676], ["F", "2b", 0, 0, 0.5]], "relaxed_in": "r²SCAN", "starting_structure": "a calculated one from the Materials Project"}, "values": {"gap_slope_with_pressure_meV_per_GPa": 59.6, "gap_slope_with_log_volume_eV": -7.12, "least_direct_gap_slope_with_log_volume_eV": -7.4, "hydrostatic_bulk_modulus_GPa": 119}, "ground_state": {"method": "r²SCAN", "program": "our DFT code", "energy_above_hull_meV_per_atom": 0, "band_gap_eV": 5.66, "magnetic_order_without_4f_moments": "none"}, "notes_on_the_results": {"notes": ["With 2% less and more volume (steps of 0.02 in ln V), and the shape and atoms relaxed, the pressure changes by +2.50 and −2.28 GPa, which is a bulk modulus of 119 GPa. Each 1% of volume changes a by 0.36% and c by 0.29%.", "The r²SCAN gap changes by +144 meV when squeezed and by −141 meV when stretched, so dE/d ln V is −7.12 eV and dE/dP is 59.6 meV per GPa.", "The least direct gap changes by +150 meV when squeezed and by −146 meV when stretched, so its dE/d ln V is −7.40 eV and its dE/dP is 61.9 meV per GPa."]}, "run_times": {"this_property": ["Our DFT code, r²SCAN relaxation in a fixed cell, 5 runs (30 atoms, 160 k-points): from 26 s (2 steps) to 54 s (5 steps) on 16 vCPUs (AMD EPYC), summing to 3.2 min.", "Our DFT code, r²SCAN single point with band energies, 3 runs (30 atoms, 24 k-points, bands at 18 k-points): 10 s each on 16 vCPUs (AMD EPYC), summing to 30 s.", "Together these used 59 vCPU-minutes."]}}